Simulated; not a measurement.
{"formula": "Mg2Ir5ZnP2", "space_group": "P4/mbm", "property": "plasma frequency and Fermi velocity", "method": {"name": "r²SCAN", "program": "The DFT code and BoltzTraP2 26.3.1", "known_error": "In our tests on 28 metals, its plasma frequencies missed the measured ones by 13% in the median and were mostly too high, most of all in the magnets Fe and FeSn, at 1.7 and 2.6 times the measured."}, "notes": ["BoltzTraP2 interpolated the bands from 1252 irreducible k-points. The sums over the Fermi surface are at 300 K, without spin–orbit coupling. The plasma frequency is Drude's, unscreened. All electrons are taken to have one mean free path λ, which isn't calculated. Correlations that make electrons heavier are left out."], "structure": {"cell": {"a": 9.296, "c": 3.346}, "sites": [["Mg", "4g", 0.1716, 0.6716, 0], ["Ir", "2c", 0, 0.5, 0.5], ["Ir", "8j", 0.0727, 0.2079, 0.5], ["Zn", "2a", 0, 0, 0], ["P", "4g", 0.3692, 0.8692, 0]], "relaxed_in": "r²SCAN", "starting_structure": "a calculated one from the Alexandria database"}, "values": {"plasma_frequency_eV": 4.05, "rms_fermi_velocity_1e5_m_per_s": 5.84, "resistivity_times_mean_free_path_1e-16_ohm_m2": 18.9, "lowest_plasma_frequency_eV": 2.86, "highest_plasma_frequency_eV": 5.73, "resistivity_times_mean_free_path_along_best_axis_1e-16_ohm_m2": 9.93, "resistivity_times_mean_free_path_along_worst_axis_1e-16_ohm_m2": 34.6}, "ground_state": {"method": "r²SCAN", "program": "dft", "energy_above_hull_meV_per_atom": 10, "magnetic_order": "none"}, "notes_on_the_results": {"notes": ["The plasma frequency is 2.86 eV in the ab plane and 5.73 along c, with a root mean square of 4.05. On their own k-mesh, these sums have 0.27 states per eV and atom at the Fermi level.", "The resistivity times λ is 34.6 × 10⁻¹⁶ Ω m² in the ab plane and 9.93 along c, with a harmonic mean of 18.9."]}, "run_times": {"this_property": ["r²SCAN single point with band energies, 10 runs (20 atoms, 144 k-points): from 14 s (bands at 40 k-points) to 42 s (bands at 626 k-points) on 16 vCPUs, summing to 4.4 min.", "BoltzTraP2, band interpolation and Boltzmann transport, 5 runs (20 atoms, 9 bands): from 4 s (40 irreducible k-points) to 17 s (1,252 irreducible k-points) on 4 vCPUs (AMD EPYC), summing to 36 s.", "Together these used 72 vCPU-minutes."]}}